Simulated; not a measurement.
{"formula": "Ca3Sn2O7", "space_group": "Cmc2_1", "property": "band gap", "method": {"name": "HSE06, without phonons or spin–orbit coupling, but for the values that name the coupling", "program": "dft"}, "notes": ["HSE06's band edges were sought on its k-mesh, at points where the ground state's bands lie at or near their edges, and where its own levels pointed to a narrower gap. So a place that symmetry doesn't fix is usually taken from those bands, and is only rough.", "The change that spin–orbit coupling makes to the gap is from HSE06 made self-consistent with it.", "Coordinates of k are in the reciprocal axes of the conventional cell."], "caution": "The crystal's structure or ground state is in some doubt; see the notes after the results.", "values": {"band_gap_eV": 4.45, "gap_type": "indirect", "valence_top_at": "near k = (0.07, 0.41, 0.43)", "conduction_bottom_at": "Γ", "least_direct_gap_eV": 4.49, "least_direct_gap_at": "Γ", "band_gap_with_spin_orbit_eV": 4.45, "least_direct_gap_with_spin_orbit_eV": 4.49}, "structure": {"cell": {"a": 19.661, "b": 5.561, "c": 5.72}, "sites": [["Ca", "4a", 0, 0.2362, 0], ["Ca", "8b", 0.1916, 0.2416, 0.1119], ["Sn", "8b", 0.1003, 0.2512, 0.555], ["O", "4a", 0, 0.3542, 0.5934], ["O", "8b", 0.0783, 0.0521, 0.255], ["O", "8b", 0.1212, 0.4483, 0.8524], ["O", "8b", 0.2003, 0.16, 0.5185]], "relaxed_in": "r²SCAN", "starting_structure": "a calculated one from the Materials Project"}, "ground_state": {"method": "r²SCAN", "program": "dft", "energy_above_hull_meV_per_atom": 25, "band_gap_eV": 3.5, "band_gap_with_spin_orbit_eV": 3.5, "magnetic_order": "none"}, "notes_on_the_results": {"notes": ["The remaining notes are on the crystal's structure and ground state.", "Learned potentials relaxed some other structures of this formula and put them higher, and DFT didn't calculate them, so one may still be lower."], "on_the_method": {"known_error": "In our tests on crystals other than halides to which it gave 4 to 6 eV, HSE06 missed 14 measured band gaps by 0.4 eV on average, nearly always too narrow, and 28 edges of absorption by as much, either way."}}, "run_times": {"this_property": ["HSE06 single point with band energies, 2 runs (24 atoms): 21 s (15 k-points, bands at 1 k-point) and 45 s (36 k-points, bands at 3 k-points) on 16 vCPUs (AMD EPYC).", "HSE06+SOC single point with band energies (24 atoms, 15 k-points, bands at 1 k-point): 2.4 min on 32 vCPUs (AMD EPYC).", "Together these used 93 vCPU-minutes."]}}